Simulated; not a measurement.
{"formula": "Co5Ga2As", "space_group": "Pbam", "property": "orbital make-up of the electronic states", "method": {"name": "r²SCAN, with Löwdin's projections of the states", "program": "our DFT code", "known_error": "In our tests on 61 crystals, our DFT code and VASP agreed within 0.05 eV on a centre and 1 point on a share nine times in ten, but another choice of orbitals often changes a share by 10 to 60% of itself, and typically moves a centre by 0.1 eV, or by 0.3 for an early metal's d and 0.7 for a metal's p."}, "notes": ["Our DFT code projects the states on free atoms' orbitals, made orthogonal by Löwdin's method, and our own script averages over energy, so counts and shares are approximate.", "A shell's centre is the mean energy of the middle 80% of its filled states, over all its element's atoms, and its marks are the means around their 10% and 90% points. Its count includes its share of the bonds, so a formally empty shell has one too.", "Energies are from the Fermi level, and states are counted down to −12 eV, or −17 for Ga 4s, Ga 4p, As 4s and As 4p. A shell may have gaps between its marks, so its centre is a mean and needn't be a level. Weight in a distant band can pull a mark far out, and the centre too.", "Densities of states are of both spins, and are converged to about 5%, except beside narrow peaks and in dips. Those at the Fermi level are averaged over about 0.1 eV, so beside a steep edge they take in its tail.", "The rest of the states lies in shells that aren't named, such as most elements' outer s, or in no orbital, as between the atoms. Most metals' empty p shells aren't projected on, so their neighbours' counts and shares take in part of that weight.", "The remaining notes are on the crystal's structure and ground state.", "r²SCAN puts the magnetic metals Cr, Fe and Co too low in energy beside many of their compounds, so one that has been made can seem unstable, most of all where that element is among its competing phases.", "r²SCAN can give a metal moments that are too large, or that the real one lacks, and can choose the wrong order."], "structure": {"cell": {"a": 4.993, "b": 9.658, "c": 3.853}, "sites": [["Co", "2a", 0, 0, 0], ["Co", "4g", 0.1073, 0.2587, 0], ["Co", "4h", 0.1664, 0.6005, 0.5], ["Ga", "4h", 0.1371, 0.8508, 0.5], ["As", "2c", 0, 0.5, 0]], "relaxed_in": "r²SCAN", "starting_structure": "a calculated one, made by putting other elements into a structure from the Materials Project or the Crystallography Open Database and relaxing it with the learned potential PET-OMat"}, "values": {"filled_shells": {"Co 3d": {"electrons_per_atom": 7.9, "centre_eV": -2.04, "lower_mark_eV": -4.2, "upper_mark_eV": -0.6}, "Ga 4s": {"electrons_per_atom": 1.2, "centre_eV": -7.71, "lower_mark_eV": -9.8, "upper_mark_eV": -3.8}, "Ga 4p": {"electrons_per_atom": 2.5, "centre_eV": -4.31, "lower_mark_eV": -8.9, "upper_mark_eV": -1.6}, "As 4s": {"electrons_per_atom": 1.5, "centre_eV": -12.78, "lower_mark_eV": -14.0, "upper_mark_eV": -6.9}, "As 4p": {"electrons_per_atom": 3.6, "centre_eV": -5.55, "lower_mark_eV": -8.3, "upper_mark_eV": -2.3}}, "states_at_the_fermi_level_per_eV_per_atom": 0.43, "mean_states_per_eV_per_atom_in_ranges_from_the_fermi_level": {"−1.5 to 0 eV": 1.34, "−0.3 to 0 eV": 0.51, "0 to 0.3 eV": 0.47, "0 to 1.5 eV": 0.59}, "shares_at_the_fermi_level_percent": {"Co 3d": 83, "Ga 4p": 7, "As 4p": 3, "Ga 4s": 1, "As 4s": 1, "the rest": 5}, "states_at_the_fermi_level_per_eV_per_atom_of_its_element": {"Co 3d": 0.58, "Ga 4s": 0.026, "Ga 4p": 0.12, "As 4s": 0.019, "As 4p": 0.1}}, "ground_state": {"method": "r²SCAN", "program": "our DFT code", "energy_above_hull_meV_per_atom": 104, "magnetic_order": "antiferromagnetic"}, "notes_on_the_results": {"notes": ["Within 1.5 eV of the Fermi level the density of states, per eV and atom and averaged over about 0.1 eV, is highest (1.88) at −0.95 eV. It stays above half of that from −2.18 to −0.43 eV, which reaches beyond those 1.5 eV. Within 1.5 eV of the Fermi level it is lowest (0.41) at +0.05 eV."]}, "run_times": {"this_property": ["Our DFT code, r²SCAN single point with density of states (32 atoms, 140 k-points, 819-point k-mesh for the density of states, spin-polarised): 3.8 min on 16 vCPUs (Intel Xeon)."]}}